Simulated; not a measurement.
{"formula": "Na2BeGeTe4", "space_group": "I-4", "property": "effective masses", "method": {"name": "r²SCAN+rVV10 without spin–orbit coupling or phonons, as the bare bands' conductivity masses, averaged over each edge's carriers at 300 K", "program": "The DFT code and BoltzTraP2 26.3.1", "known_error": "In our tests against HSE06 with spin–orbit coupling, r²SCAN's mean masses were 8% off for the electrons of 12 semiconductors and 13% off for the holes of nine, which were mostly too light."}, "notes": ["A carrier's mass is the harmonic mean over directions.", "The distance to the next band is the least at one k-point, among the states within 0.1 eV of the edge.", "Spin–orbit coupling on its heavy atoms can change the masses markedly.", "Coordinates of k are in the reciprocal axes of the conventional cell.", "The remaining notes are on the crystal's structure and ground state.", "Without spin–orbit coupling, a narrow gap in r²SCAN+rVV10 of a compound of Sb, Te, Hg or Tl can be too wide as well as too narrow."], "structure": {"cell": {"a": 7.127, "c": 9.572}, "sites": [["Na", "2a", 0, 0, 0], ["Na", "2c", 0, 0.5, 0.25], ["Be", "2b", 0, 0, 0.5], ["Ge", "2d", 0, 0.5, 0.75], ["Te", "8g", 0.1827, 0.2466, 0.6106]], "relaxed_in": "r²SCAN+rVV10", "starting_structure": "a calculated one from the Alexandria database"}, "values": {"electron_mass_mₑ": 0.95, "electron_masses_by_direction_mₑ": {"in the ab plane": 1.2, "along c": 0.65}, "electron_density_of_states_mass_mₑ": 1.0, "effective_density_of_conduction_states_at_300_K_per_cm3": 2.6e+19, "conduction_bottom_at": "zone-boundary point k = (0, 0, 1)", "distance_to_the_next_conduction_band_eV": 1.89, "hole_mass_mₑ": 0.53, "hole_masses_by_direction_mₑ": {"in the ab plane": 0.79, "along c": 0.32}, "hole_density_of_states_mass_mₑ": 0.54, "effective_density_of_valence_states_at_300_K_per_cm3": 1e+19, "valence_top_at": "Γ", "distance_to_the_next_valence_band_eV": 0.59}, "ground_state": {"method": "r²SCAN+rVV10", "program": "dft", "energy_above_hull_meV_per_atom": 45, "magnetic_order": "none"}, "run_times": {"this_property": ["r²SCAN+rVV10 single point with band energies, 2 runs (8 atoms, 4×4×4 k-mesh): 23 s (bands at 32 k-points) and 25 s (bands at 67 k-points) on 4 vCPUs (Intel Xeon).", "r²SCAN+rVV10 single point with band energies, 4 runs (8 atoms, 4×4×4 k-mesh): from 15 s (bands at 320 k-points) to 24 s (bands at 229 k-points) on 16 vCPUs (Intel Xeon), summing to 75 s.", "BoltzTraP2, band interpolation and Boltzmann transport (8 atoms, 2 bands, 429 irreducible k-points): 10 s on 4 vCPUs (Intel Xeon).", "Together these used 24 vCPU-minutes."]}}